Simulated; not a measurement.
{"material": "amorphous In₈₅Sn₈Al₇ oxide", "nominal_atomic_percent": {"Al": 2.76, "In": 33.46, "O": 60.63, "Sn": 3.15}, "how_its_cells_were_made": "The learned potential PET-MAD-S 1.6 cooled 6 melts of about 100 atoms (starting temperature 3200 to 3700 K) at 71 to 740 K/ps, with its pressure corrected to DFT's, to 45% of their starting temperature, and then to 300 K in a few ps. VASP, in r²SCAN+rVV10 without spin, then relaxed each glass's atoms and volume at 0 K. Springs kept the hot anions from pairing. So fast a quench leaves more disorder than a real glass has, and the composition may really crystallise or unmix.", "cell": "Number 2 of 6. One cell's values scatter about the glass's.", "atoms_in_the_cell": {"Al": 3, "In": 33, "O": 60, "Sn": 3}, "structure": {"method": "A learned potential's quench, last relaxed in r²SCAN+rVV10 by our DFT code.", "cubic_cell_side_angstrom": 10.873, "positions_angstrom": {"Al": [[9.36, 9.95, 3.77], [8.54, 3.59, 3.3], [9.07, 4.39, 8.89]], "In": [[3.34, 7.22, 4.09], [6.46, 3.57, 7.43], [1.28, 0.36, 7.3], [4.25, 9.79, 6.11], [1.75, 10.69, 3.88], [0.36, 4.9, 3.83], [4.66, 1.11, 2.25], [8.66, 1.26, 8.75], [5.4, 4.56, 4.17], [3.33, 2.2, 5.11], [6.95, 6.41, 9.79], [7.01, 9.44, 9.14], [9.49, 9.24, 0.51], [1.99, 4.99, 6.43], [2.25, 7.93, 8.71], [6.95, 3.73, 0.61], [0.68, 8.16, 5.77], [4.47, 9.64, 10.83], [3.95, 4.65, 9.47], [4.61, 6.83, 1.11], [1.02, 5.68, 10.64], [4.22, 1.27, 8.79], [2.81, 4.09, 2.07], [7.42, 0.73, 1.39], [0.88, 7.83, 2.25], [8.79, 5.59, 6.03], [10.43, 1.7, 1.84], [10.13, 2.44, 5.73], [6.92, 1.31, 5.31], [8.06, 6.43, 2.28], [6.17, 9.24, 3.42], [1.05, 2.81, 9.32], [9.83, 7.82, 8.45]], "O": [[1.5, 1.0, 2.18], [8.54, 2.6, 1.75], [3.04, 8.1, 2.12], [4.15, 2.93, 3.1], [7.08, 1.52, 7.41], [3.47, 0.75, 6.83], [6.96, 4.38, 2.79], [4.01, 8.17, 7.47], [8.24, 2.83, 4.85], [5.38, 5.13, 0.11], [5.59, 7.93, 10.33], [3.93, 5.77, 5.66], [0.74, 9.3, 7.6], [5.63, 5.55, 8.21], [5.71, 10.08, 1.54], [9.21, 10.73, 2.2], [0.13, 9.33, 3.92], [1.1, 5.5, 1.86], [2.97, 6.42, 10.13], [8.23, 10.85, 10.45], [5.12, 3.03, 8.95], [3.58, 0.68, 0.48], [10.69, 4.43, 9.5], [2.48, 9.09, 5.12], [1.14, 1.26, 5.39], [0.1, 1.39, 10.72], [0.36, 7.51, 9.91], [6.28, 10.24, 5.77], [8.13, 5.48, 0.39], [6.88, 8.07, 7.37], [2.2, 3.93, 4.56], [4.06, 5.63, 2.81], [2.48, 3.81, 8.05], [9.49, 7.69, 6.3], [5.08, 8.12, 4.87], [1.23, 6.81, 4.2], [8.62, 6.04, 8.43], [5.91, 1.99, 0.78], [10.76, 4.55, 5.91], [8.37, 8.14, 10.03], [0.58, 9.56, 1.0], [8.74, 9.95, 7.95], [1.28, 6.73, 7.24], [2.6, 9.45, 10.05], [3.78, 0.35, 4.07], [8.11, 3.14, 9.69], [8.1, 8.75, 4.15], [2.14, 1.04, 9.13], [5.32, 2.94, 5.62], [6.56, 0.63, 3.37], [9.68, 7.71, 1.92], [8.58, 3.85, 7.24], [10.39, 3.01, 3.47], [2.35, 3.8, 0.04], [5.3, 10.48, 9.1], [6.69, 5.62, 5.64], [9.13, 5.34, 3.78], [6.27, 7.42, 2.32], [9.04, 0.06, 5.24], [10.53, 1.76, 7.77]], "Sn": [[5.38, 6.87, 6.66], [1.7, 0.13, 0.18], [8.04, 9.28, 6.17]]}}, "density": {"method": "The volume that VASP's r²SCAN+rVV10 gave after the learned potential's quench.", "known_error": "It was 4% from the measured density (root mean square) in 45 oxide glasses and dense films.", "g_per_cm3": 6.7}, "thermal_conductivity": {"method": "Calculated by the harmonic theory of Allen and Feldman, in r²SCAN+rVV10 without spin, by our plane-wave PAW DFT code. That relaxed the cell's atoms again at its volume, to 0.003 eV/Å, and found its force constants by perturbation theory, at 500 eV and Γ. They were interpolated to 4×4×4 wavevectors, with the long-ranged forces of the Born charges. A mode's diffusivity sums its couplings to the others by the heat flux, and we gave that sum's delta function a Gaussian's standard deviation of 1.1 meV, which is four spacings of the lower half of the modes. The modes have Bose–Einstein statistics, and the structure is frozen at every temperature. Anharmonicity, the long free paths of sound waves, any electrons' heat and a film's interfaces are left out.", "known_error": "It usually reads low, and it failed its check on films. For about 55 bulk oxide glasses at room temperature, it gave a median 0.8 of the measured value, and 0.65 to 1.1 for eight in ten. About a quarter of those were measured as diffusivities, which we multiplied by our own heat capacities. For 19 oxide and nitride films the median was 0.8 too, but that range was 0.5 to 1.6, and it predicted the changes between one laboratory's films no better than assuming none. In–Zn and In–Ga–Zn oxides read 0.45 to 0.75, and no oxide of Hf or Zr could be checked. Other temperatures are nearly unchecked, and the cold values can be much lower still, as Si₃N₄'s was at 100 K.", "at_300_k_w_per_m_k": 0.781, "along_x_y_and_z_at_300_k_w_per_m_k": [0.812, 0.769, 0.761], "by_temperature_w_per_m_k": {"100 K": 0.435, "150 K": 0.574, "200 K": 0.67, "250 K": 0.736, "300 K": 0.781, "400 K": 0.834, "500 K": 0.863, "600 K": 0.88}}, "dielectric_response": {"method": "Perturbation theory in r²SCAN+rVV10 by our DFT code, on a shifted 2×2×2 mesh, with the ions' part from the harmonic modes at Γ. One soft mode can dominate that part in a cell.", "known_error": "These weren't themselves checked against measurements. In 356 oxide cells both constants were a median 2% above those of a method in VASP, whose static constant erred by about 25% against measured oxides. That one was 1.6 to 1.8 times too high for five of nine films with much La or Zr, and only 0.4 to 0.6 of the four highest measured constants, those of Nb₂O₅, SrTa₂O₆, LaLuO₃ and a bismuth borate.", "electronic_dielectric_constant": 4.46, "static_dielectric_constant": 17.2, "mean_born_charges_e": {"Al": 2.74, "In": 3.28, "O": -2.14, "Sn": 3.99}}, "notes_on_the_results": {"remarks": ["2 of the 6 melts showed Bragg peaks at first, and ended amorphous only when cooled again, faster."]}, "run_times": ["r²SCAN+rVV10 relaxation, perturbation theory with a field and Allen–Feldman sums in our DFT code (99 atoms): 709 s on 16 vCPUs (AMD EPYC)."]}